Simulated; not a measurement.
{"material": "A free film of rutile (P4₂/mnm) GeO2 with (101) faces, 6 layers of cations thick, in a 2×1 cell, at its crystal's own lattice, with 1 × (3 O replaced by 2 N) on each face of the cell", "series": ["A free film of rutile (P4₂/mnm) GeO2 with (101) faces, 6 layers of cations thick, in a 2×1 cell, at its crystal's own lattice, with both faces ended alike. What changes is the ending.", "A free film of a compound in the phase rutile (P4₂/mnm) with (101) faces, 6 layers of cations thick, in a 2×1 cell, at its crystal's own lattice, with 1 × (3 O replaced by 2 N) on each face of the cell. What changes is the compound."], "method": "Plane-wave PAW DFT in VASP 6.6.1, with static nuclei and a 600 eV cutoff, on a neutral periodic film of Ge24O42N4 with 14 Å of vacuum and a dipole correction. It was cut from the crystal's r²SCAN+rVV10 structure (indexed on a cell of 4.404, 4.404 and 2.875 Å at 90.0°, 90.0° and 90.0°), with a face of 8.808 × 5.259 Å at 90.0°. Energies are on a 1×3 k-mesh that is shifted off Γ. Levels are on a 2×4 one with Γ, which can miss a band's edge, and so are HSE06's energies, as differences from r²SCAN+rVV10's. One-shot HSE06 is HSE06's energy and levels on r²SCAN+rVV10's orbitals, without self-consistency. There is no vibrational energy, substrate or electrode. The learned potential PET-MAD, with an electrostatic term of ours, relaxed 857 arrangements of a face on 2 cuts of the crystal, with the inside held, and then 52 whole films. It also relaxed 6 starts made from the forms that like films take at another thickness or strain, in a smaller cell or in a like compound. With steps from PET-MAD, r²SCAN+rVV10 relaxed 5 structures, and this is the lowest that keeps the phase. The others ended +0.04, +0.17, +0.35 and +0.62 eV from it. No larger cell was searched, and no other phase unless this film or a like one fell into it. Its cations were cut only as they can be in the face's smallest cell. Every atom was free, with no symmetry. The other functionals' values are single points on that structure and on its crystal's. By our own marks, a film keeps its phase if at most a twentieth of its middle layers' bonds break, as few are new, and as vectors they lie within 0.35 Å of the crystal's on average. A bond that moves by over 1.2 Å counts as broken.", "known_errors": ["We have no measured energy for this sort of ending.", "The crystals' ionisation energies in HSE06, one-shot or self-consistent, against 9 from photoemission on oxides and GaN: 7% off on average (our mark is 10%), and 3 are too large in size; the changes between them are 71% off (mark 50%), and 24 of 27 go the right way. This missed our marks.", "A search with twice the effort, from another seed, found a lower form, by over 0.02 J/m², in 3 of 34 films with an ending or moved ions that keep their phase. The largest gain was 0.09 J/m², or 8% of their mean surface energy.", "The records give the forms so found, but a film with no such start may have missed as much.", "In PBEsol, Quantum ESPRESSO's energies for each area differ from VASP's by 1.1% on average, in 82 of our bare films.", "On average over the 15 of our bare GeO2 films that had both, one-shot HSE06 differs from self-consistent HSE06 by 0.5% in the energy for each area, +0.01 eV (+0.1%) in the ionisation energy and -0.02 eV (-0.6%) in the gap."], "thickness_at_the_crystal's_density_nm": 1.44, "r²SCAN+rVV10_phase": "Of the 72 bonds that its middle has as cut, it has broken 0, and it has made 0 new. As vectors they lie 0.08 Å from the crystal's. The coordination there is 6.0. So it keeps its phase.", "energies": {"about": "The film's energy over that of its crystal and the gases, for the area of its two faces, so it's their mean. The cell takes up 4 NH3 and gives off 6 H2O, as free molecules at 0 K.", "surface_energy_J_per_m2": {"r²SCAN+rVV10": 2.839, "r²SCAN": 2.515, "PBEsol": 2.159, "LDA": 2.655, "one-shot HSE06": 2.142, "spread_as_percent_of_the_main_value": 25}, "the_compound's_usual_phase": "rutile (P4₂/mnm)", "the_film's_energy_over_that_phase's_crystal_and_the_gases_meV_per_cation": {"r²SCAN+rVV10": 684.1, "r²SCAN": 605.9, "PBEsol": 520.2, "LDA": 639.6, "one-shot HSE06": 516.0}, "coverage": "2.16 × (3 O replaced by 2 N) per nm²", "energy_of_the_change_from_the_bare_film_eV": {"for": "each (3 O replaced by 2 N)", "r²SCAN+rVV10": 2.24, "r²SCAN": 2.091, "PBEsol": 1.595, "LDA": 2.054, "one-shot HSE06": 1.56, "methods_agree_on_the_sign": "yes"}}, "r²SCAN+rVV10_stress": {"about": "The film's stress beyond its crystal's, as the mean of its two faces. It's positive where a face would shrink, and x is along the cell's first axis.", "surface_stress_N_per_m": {"xx": -2.83, "yy": 0.03, "xy": 0.73}}, "levels_eV": {"the_top's_vacuum_over_the_bottom's": {"r²SCAN+rVV10": 0.0, "r²SCAN": 0.0, "PBEsol": 0.0, "LDA": 0.0}, "about_the_edges": "Against the vacuum beside each face. The film's own edges are its last filled and first empty levels, wherever in the film they lie. The crystal's edges are those of the bulk, placed by the mean potential at the middle layers' cations, so they leave out surface states and confinement.", "the_film's_own_edges": {"r²SCAN+rVV10": {"top": {"ionisation_energy": 7.7, "electron_affinity": 5.53}, "bottom": {"ionisation_energy": 7.7, "electron_affinity": 5.53}, "gap": 2.17}, "one-shot HSE06": {"top": {"ionisation_energy": 8.4, "electron_affinity": 5.21}, "bottom": {"ionisation_energy": 8.4, "electron_affinity": 5.21}, "gap": 3.19}}, "the_crystal's_edges": {"r²SCAN+rVV10": {"top": {"ionisation_energy": 8.23, "electron_affinity": 5.76}, "bottom": {"ionisation_energy": 8.23, "electron_affinity": 5.76}, "gap": 2.46}, "one-shot HSE06": {"top": {"ionisation_energy": 9.12, "electron_affinity": 5.44}, "bottom": {"ionisation_energy": 9.12, "electron_affinity": 5.44}, "gap": 3.68}}, "change_in_the_crystal's_ionisation_energy_from_the_bare_film_as_the_faces'_mean": {"r²SCAN+rVV10": 0.48, "one-shot HSE06": 0.47, "methods_agree_on_the_sign": "yes"}}, "r²SCAN+rVV10_structure": {"about": "Coordinations are Hoppe's effective ones, with their weighted bond lengths. An anion's charge is Bader's, with its hydrogens'. A face's anions are those down to 1.2 Å under its outer layer of cations.", "space_group_within_0.05_A": "P-1", "its_cut_leaves_two_like_faces": true, "the_crystal": {"coordination": 6.0, "bond_A": 1.887, "bader_charge_e": 2.59, "anions": ["8 O on 3 cations at 1.89 Å, -1.30 e"]}, "layers_of_cations_from_the_top": {"coordination": [4.2, 5.6, 6.0, 6.0, 5.6, 4.2], "bond_A": [1.826, 1.887, 1.888, 1.888, 1.887, 1.826], "bader_charge_e": [2.39, 2.5, 2.59, 2.59, 2.5, 2.39]}, "spacings_between_them_A": [2.358, 2.402, 2.417, 2.401, 2.358], "their_changes_from_the_crystal's_percent": [-2.0, -0.2, 0.4, -0.2, -2.0], "each_face's_anions_and_any_foreign_ones_inside": {"top": ["1 N on 3 cations at 1.84 Å, -1.53 e", "5 O on 2 cations at 1.79 Å, -1.22 e", "1 O on 3 cations at 1.88 Å, -1.31 e"], "bottom": ["1 N on 3 cations at 1.84 Å, -1.53 e", "5 O on 2 cations at 1.79 Å, -1.22 e", "1 O on 3 cations at 1.88 Å, -1.31 e"], "inside": ["2 N on 4 cations at 1.96 Å, -1.53 e"]}, "cell_A": [[8.808, 0.0, 0.0], [0.0, 5.259, 0.0], [0.0, 0.0, 29.0]], "fractional_positions": {"O": "0.4455 0.2023 0.7583; 0.6356 0.7739 0.7420; 0.1225 0.2968 0.7388; 0.3367 0.7111 0.7161; 0.8345 0.1334 0.6845; 0.3604 0.1918 0.6784; 0.6338 0.4639 0.6526; 0.0998 0.0124 0.6502; 0.1525 0.4714 0.6482; 0.8970 0.3990 0.6009; 0.8409 0.9002 0.6008; 0.3485 0.9013 0.5992; 0.4018 0.4102 0.5973; 0.6452 0.1663 0.5683; 0.0938 0.6857 0.5683; 0.1570 0.1816 0.5655; 0.6006 0.6676 0.5640; 0.9007 0.1090 0.5172; 0.8465 0.6050 0.5164; 0.3468 0.6031 0.5160; 0.4039 0.0975 0.5148; 0.0948 0.3832 0.4852; 0.1519 0.8775 0.4840; 0.6521 0.8754 0.4835; 0.5980 0.3714 0.4827; 0.8980 0.8129 0.4360; 0.3418 0.2989 0.4344; 0.4048 0.7948 0.4317; 0.8535 0.3143 0.4316; 0.0969 0.0703 0.4027; 0.1502 0.5792 0.4008; 0.6577 0.5802 0.3992; 0.6017 0.0813 0.3990; 0.3462 0.0090 0.3517; 0.3988 0.4680 0.3497; 0.8648 0.0164 0.3474; 0.1382 0.2883 0.3215; 0.6641 0.3468 0.3155; 0.1619 0.7687 0.2839; 0.3760 0.1828 0.2611; 0.8630 0.7063 0.2579; 0.0529 0.2775 0.2417", "Ge": "0.3115 0.3885 0.7274; 0.4798 0.9548 0.7168; 0.7366 0.7208 0.6909; 0.0102 0.3023 0.6880; 0.0069 0.7222 0.6279; 0.7397 0.1903 0.6278; 0.2544 0.1974 0.6233; 0.5071 0.6918 0.6187; 0.9957 0.3951 0.5445; 0.7520 0.8920 0.5416; 0.2485 0.8910 0.5410; 0.4991 0.3801 0.5395; 0.9997 0.1006 0.4605; 0.2503 0.5896 0.4589; 0.7465 0.5885 0.4584; 0.5029 0.0854 0.4554; 0.9915 0.7885 0.3812; 0.2443 0.2829 0.3766; 0.7589 0.2901 0.3721; 0.4916 0.7583 0.3720; 0.4885 0.1778 0.3119; 0.7620 0.7596 0.3091; 0.0187 0.5251 0.2832; 0.1870 0.0913 0.2726", "N": "0.9279 0.6315 0.6857; 0.5971 0.9294 0.6579; 0.9015 0.5509 0.3421; 0.5707 0.8487 0.3143"}}, "run_times": ["a crystal's r²SCAN+rVV10 relaxation in VASP, with steps from PET-MAD (6 atoms): 347 s on 16 vCPUs (AMD EPYC).", "a search of the faces with the learned potential PET-MAD, 6 runs (36 to 70 atoms): 97 to 418 s each on 16 vCPUs (AMD EPYC, Intel Xeon).", "a film's r²SCAN+rVV10 relaxation in VASP, with steps from PET-MAD, 3 runs (36 atoms): 451 to 1,092 s each on 16 vCPUs (Intel Xeon).", "a film's r²SCAN+rVV10 relaxation in VASP, with steps from PET-MAD, 5 runs (70 atoms): 821 to 1,909 s each on 32 vCPUs (AMD EPYC, Intel Xeon).", "relaxations with the learned potential PET-MAD, 5 runs (36 to 70 atoms): 19 to 57 s each on 8 vCPUs (AMD EPYC, Intel Xeon).", "a film's single points in VASP, in r²SCAN+rVV10, r²SCAN, PBEsol and the LDA, with Bader's charges by critic2 (70 atoms): 1,443 s on 32 vCPUs (Intel Xeon).", "a film's one-shot HSE06 single point in VASP, after one in r²SCAN+rVV10 (70 atoms): 1,664 s on 32 vCPUs (AMD EPYC).", "a crystal's single points in VASP, in r²SCAN+rVV10, r²SCAN, PBEsol and the LDA, with Bader's charges by critic2, 2 runs (6 to 12 atoms): 152 to 303 s each on 8 vCPUs (AMD EPYC, Intel Xeon).", "a crystal's one-shot HSE06 single point in VASP, after one in r²SCAN+rVV10, 3 runs (6 to 12 atoms): 217 to 763 s each on 16 vCPUs (AMD EPYC, Intel Xeon).", "a crystal's single points in VASP, in r²SCAN+rVV10, r²SCAN, PBEsol and the LDA, with Bader's charges by critic2 (6 atoms): 267 s on 16 vCPUs (AMD EPYC).", "a film's single points in VASP, in r²SCAN+rVV10, r²SCAN, PBEsol and the LDA, with Bader's charges by critic2 (36 atoms): 723 s on 16 vCPUs (Intel Xeon).", "a film's one-shot HSE06 single point in VASP, after one in r²SCAN+rVV10 (36 atoms): 1,632 s on 16 vCPUs (AMD EPYC).", "a molecule's r²SCAN+rVV10 relaxation in VASP, and its single points in the other functionals, 2 runs (3 to 4 atoms): 344 to 457 s each on 16 vCPUs (AMD EPYC, Intel Xeon)."]}